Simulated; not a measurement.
{"material": "amorphous SiO₂/largely crystalline HfO₂ with an oxide layer of 75% Li and 25% Ta", "family": "dipole layers between amorphous silica and largely crystalline hafnia", "design": {"dopant": "Ta", "codopant": "Li", "share": 75}, "added_cations_1e14_per_cm2": {"Li": 5.44, "Ta": 1.81}, "method": "Learned potentials made this structure. NEP89 quenched the two films, and PET-MAD relaxed them, and then, with every mass set to 25 u, melted the middle of the stack at 5000 K, held it at 3200 K for 4.5 ps, cooled it to 1400 K in 9 ps and then to 100 K, and relaxed it. r²SCAN at 500 eV (PAW, Γ point, dipole correction) then relaxed it for up to 12 steps, towards 0.12 eV/Å. Atoms tagged 0 stayed where the potentials put them, and those tagged 2 moved as one body. The undoped stacks' and crystalline oxides' values were calculated beforehand in the DFT code, with the same PAW files. A threshold shift is the vacuum step of a blank, which is the same stack with a layer of HfO₂, less this stack's.", "check_against_measurements": "This method missed its check: for six elements, differences between mean shifts were 0.32 V off, where 0.25 was allowed and predicting no change gives 0.44. That supports a large change's direction, and not its size. The other quantities are unchecked. No measured shift was compared for Li.", "limits": "There is no silicon channel, gate metal or fixed charge, and the layer was put at the interface by hand. The potentials have no explicit long-range electrostatics. PET-MAD's energies favour large dipoles more than r²SCAN's do, so it probably exaggerates differences between layers. The slab's free faces can set its gap. The melt's height is fixed by an assumed volume for each oxide, which the added thickness mostly repeats.", "note": "This is one small glass. Its step scatters from glass to glass by 0.6 to 1.2 V, depending on the layer, so only the mean of many is a prediction. A state's shares are as the DFT code divides it among the atoms, and another division would give other shares.", "zero_of_the_shifts": "The blank only adds HfO₂ to HfO₂, which should shift nothing, yet its vacuum step lies 0.26 ± 0.05 V from that of the stack with no layer, for an unknown cause. So the zero of these shifts is unsure by about that much, and those from the blank were mostly more negative than the measured ones.", "threshold_shift_of_all_cells_V": {"mean": -0.899, "standard_error": 0.077, "cells": 127, "mean_from_the_stack_with_no_layer": -0.644}, "r2SCAN": {"vacuum_step_hafnia_less_silica_eV": 0.187, "slab_gap_eV": 3.613, "highest_filled_state_shares": {"O": 0.94, "Si": 0.01, "Hf": 0.05, "Ta": 0.0, "Li": 0.0}, "lowest_empty_state_shares": {"O": 0.63, "Si": 0.28, "Hf": 0.04, "Ta": 0.01, "Li": 0.04}, "threshold_shift_V": -1.877, "largest_force_left_eV_per_angstrom": 0.09, "dopants": {"Li": {"effective_coordination_number": 3.26, "oxygen_bond_angstrom": 2.031, "share_of_its_oxygens_on_Si": 0.48, "share_of_its_oxygens_on_Hf": 0.76}, "Ta": {"effective_coordination_number": 5.23, "oxygen_bond_angstrom": 1.956, "share_of_its_oxygens_on_Si": 0.18, "share_of_its_oxygens_on_Hf": 1.0}}, "Si_O_Si_bridges": 39, "oxygens_on_one_Si": 18, "O_O_bonds": 0}, "structure_from_the_learned_potentials": {"cell_angstrom": [10.5, 10.5, 28.0], "elements": "O O O O O O O O O Si O O Si Si O Si Si Si O O O O O O O Si O O O O O Si O O O O O O O O O O Si Si Si O Si O O O Si O O O Si Si O O Si Si Si O Si O Si Si O O Si O Si Si O Hf O O O O O O O Hf Hf O O O Hf Hf O Hf O O O Hf Hf O Hf O O O Hf O O O O O O Hf O O O O Hf O O Hf O Hf Hf O O O O Hf O Hf O O O O O Hf O Hf Hf O Hf Hf O Hf O Hf O O Ta Li O Li O Li O Li O Li Ta O O O O Li", "tags": "1001000100101011101011011101100011011110001100100000001011101111101100002221211212211121211222111111121212112122211111221221121112222212212221221111111111111111", "positions_angstrom": [[1.158, 0.148, 10.108], [7.977, 2.748, 6.894], [0.426, 9.484, 7.477], [0.389, 7.544, 11.035], [2.584, 2.646, 5.767], [4.185, 0.449, 6.228], [9.515, 9.741, 5.29], [1.745, 5.643, 9.981], [2.039, 4.202, 7.793], [7.746, 1.691, 8.09], [8.539, 8.227, 12.002], [6.371, 1.012, 7.633], [2.534, 0.429, 9.391], [0.568, 9.525, 5.85], [3.993, 3.256, 11.853], [5.401, 5.686, 9.645], [0.349, 4.25, 13.531], [9.56, 9.828, 8.264], [6.198, 9.76, 10.419], [1.297, 8.131, 5.353], [8.586, 6.422, 10.04], [3.531, 1.467, 10.126], [8.597, 4.931, 5.653], [7.336, 8.894, 14.388], [7.346, 1.778, 9.715], [3.965, 1.668, 11.67], [0.085, 3.268, 6.265], [1.162, 2.94, 13.066], [5.504, 7.36, 9.867], [8.351, 9.051, 7.509], [9.152, 0.88, 8.094], [5.559, 10.349, 6.886], [5.531, 1.2, 11.816], [0.711, 5.178, 14.854], [2.138, 6.81, 7.529], [3.439, 9.43, 9.853], [9.421, 9.137, 9.728], [3.326, 5.915, 15.923], [2.885, 1.003, 12.712], [9.245, 4.48, 8.237], [2.243, 1.184, 7.919], [7.773, 6.522, 7.604], [9.303, 7.793, 10.654], [1.3, 6.228, 11.421], [9.147, 3.828, 6.728], [1.614, 5.299, 5.47], [5.104, 4.244, 12.466], [8.038, 7.598, 5.267], [1.598, 0.23, 5.517], [6.657, 4.666, 8.864], [1.607, 3.85, 6.275], [4.051, 5.562, 8.787], [10.165, 6.702, 6.633], [6.602, 9.758, 5.746], [6.812, 0.722, 10.898], [1.216, 6.734, 6.194], [0.249, 0.397, 12.915], [2.875, 8.382, 14.866], [5.03, 8.942, 9.63], [2.69, 1.112, 6.35], [0.651, 7.597, 18.912], [0.352, 5.193, 12.208], [6.774, 7.366, 14.754], [5.472, 7.31, 13.74], [1.454, 1.376, 13.502], [8.066, 5.465, 8.784], [5.43, 5.291, 11.223], [8.14, 0.489, 11.784], [8.619, 6.443, 6.231], [5.19, 9.317, 8.118], [2.451, 5.576, 8.541], [8.099, 9.102, 5.897], [5.624, 3.946, 20.915], [4.155, 7.447, 22.303], [2.859, 2.2, 22.678], [5.043, 4.172, 17.15], [5.301, 9.196, 22.728], [8.962, 7.009, 16.637], [10.225, 4.513, 17.234], [8.154, 3.948, 20.725], [10.014, 8.9, 14.802], [6.741, 5.696, 21.206], [1.49, 2.2, 21.203], [6.598, 0.673, 17.542], [3.219, 5.402, 18.485], [6.296, 7.261, 16.342], [1.492, 9.198, 21.2], [3.436, 3.399, 18.705], [0.052, 2.196, 22.729], [4.819, 6.184, 17.53], [0.933, 7.402, 17.152], [2.86, 9.201, 22.675], [2.858, 5.703, 22.677], [4.154, 0.446, 22.305], [1.493, 1.335, 17.138], [8.036, 2.342, 18.672], [9.155, 5.262, 15.693], [10.092, 0.418, 17.573], [7.735, 3.852, 16.089], [1.742, 2.245, 19.045], [6.724, 10.469, 15.683], [2.905, 7.448, 20.718], [4.014, 8.08, 17.642], [5.299, 5.696, 22.728], [1.547, 1.443, 15.097], [8.109, 5.699, 22.682], [8.191, 0.875, 14.452], [7.556, 2.816, 14.329], [0.374, 3.949, 20.916], [7.015, 9.221, 19.124], [0.376, 7.449, 20.915], [0.053, 9.198, 22.728], [9.405, 7.448, 22.308], [3.296, 0.547, 17.446], [9.637, 8.283, 18.667], [3.578, 6.726, 14.061], [2.522, 6.745, 12.326], [7.713, 7.608, 18.179], [4.153, 3.946, 22.306], [8.155, 0.448, 20.724], [0.902, 5.985, 19.098], [8.111, 2.2, 22.683], [8.156, 7.447, 20.724], [8.972, 9.826, 13.318], [2.369, 3.395, 16.906], [6.742, 2.198, 21.208], [6.503, 6.097, 18.775], [4.891, 9.89, 15.529], [6.098, 1.989, 15.48], [2.904, 0.449, 20.719], [5.626, 0.448, 20.916], [9.407, 0.447, 22.307], [0.376, 0.448, 20.912], [1.49, 5.7, 21.202], [8.311, 0.331, 18.594], [5.301, 2.197, 22.733], [6.742, 9.198, 21.205], [6.428, 2.711, 17.455], [5.628, 7.447, 20.915], [9.404, 3.948, 22.31], [8.11, 9.201, 22.681], [1.563, 5.342, 17.095], [2.902, 3.948, 20.722], [0.052, 5.698, 22.73], [10.202, 8.925, 16.631], [1.707, 9.122, 11.08], [9.329, 3.818, 13.962], [10.184, 0.789, 11.022], [1.512, 8.922, 19.162], [6.663, 7.375, 12.026], [1.414, 9.797, 16.489], [3.886, 4.007, 15.547], [7.804, 6.207, 14.364], [4.233, 0.491, 19.23], [3.355, 9.318, 16.452], [5.063, 2.299, 18.947], [6.505, 3.562, 12.875], [8.212, 9.434, 16.875], [4.381, 4.833, 13.77], [9.399, 3.789, 19.046]]}, "structure_after_r2SCAN": {"cell_angstrom": [10.5, 10.5, 28.0], "elements": "O O O O O O O O O Si O O Si Si O Si Si Si O O O O O O O Si O O O O O Si O O O O O O O O O O Si Si Si O Si O O O Si O O O Si Si O O Si Si Si O Si O Si Si O O Si O Si Si O Hf O O O O O O O Hf Hf O O O Hf Hf O Hf O O O Hf Hf O Hf O O O Hf O O O O O O Hf O O O O Hf O O Hf O Hf Hf O O O O Hf O Hf O O O O O Hf O Hf Hf O Hf Hf O Hf O Hf O O Ta Li O Li O Li O Li O Li Ta O O O O Li", "tags": "1001000100101011101011011101100011011110001100100000001011101111101100002221211212211121211222111111121212112122211111221221121112222212212221221111111111111111", "positions_angstrom": [[1.183, 0.159, 10.101], [7.977, 2.748, 6.894], [0.426, 9.484, 7.477], [0.423, 7.608, 10.961], [2.584, 2.646, 5.767], [4.185, 0.449, 6.228], [9.515, 9.741, 5.29], [1.725, 5.64, 9.954], [2.039, 4.202, 7.793], [7.746, 1.691, 8.09], [8.562, 8.235, 11.971], [6.371, 1.012, 7.633], [2.56, 0.431, 9.391], [0.568, 9.525, 5.85], [4.08, 3.321, 11.699], [5.412, 5.716, 9.62], [0.406, 4.319, 13.42], [9.56, 9.828, 8.264], [6.228, 9.796, 10.378], [1.297, 8.131, 5.353], [8.606, 6.43, 10.022], [3.594, 1.472, 10.063], [8.597, 4.931, 5.653], [7.417, 8.981, 14.288], [7.338, 1.834, 9.69], [4.028, 1.725, 11.6], [0.085, 3.268, 6.265], [1.215, 3.04, 12.864], [5.521, 7.383, 9.819], [8.351, 9.051, 7.509], [9.152, 0.88, 8.094], [5.559, 10.349, 6.886], [5.576, 1.229, 11.792], [0.798, 5.249, 14.726], [2.138, 6.81, 7.529], [3.459, 9.441, 9.864], [9.413, 9.147, 9.712], [3.439, 6.04, 15.801], [2.937, 1.092, 12.637], [9.245, 4.48, 8.237], [2.243, 1.184, 7.919], [7.773, 6.522, 7.604], [9.321, 7.807, 10.632], [1.319, 6.296, 11.37], [9.147, 3.828, 6.728], [1.614, 5.299, 5.47], [5.166, 4.286, 12.396], [8.038, 7.598, 5.267], [1.598, 0.23, 5.517], [6.657, 4.666, 8.864], [1.607, 3.85, 6.275], [4.051, 5.562, 8.787], [10.165, 6.702, 6.633], [6.602, 9.758, 5.746], [6.843, 0.75, 10.863], [1.216, 6.734, 6.194], [0.303, 0.494, 12.822], [2.974, 8.485, 14.696], [5.05, 8.962, 9.634], [2.69, 1.112, 6.35], [0.824, 7.756, 18.753], [0.324, 5.302, 12.136], [6.878, 7.451, 14.649], [5.572, 7.357, 13.64], [1.494, 1.494, 13.379], [8.066, 5.465, 8.784], [5.505, 5.38, 11.203], [8.203, 0.521, 11.686], [8.619, 6.443, 6.231], [5.19, 9.317, 8.118], [2.451, 5.576, 8.541], [8.099, 9.102, 5.897], [5.843, 4.09, 20.745], [4.373, 7.591, 22.132], [3.077, 2.344, 22.507], [5.167, 4.311, 17.023], [5.52, 9.34, 22.558], [9.104, 7.095, 16.529], [10.341, 4.62, 17.118], [8.372, 4.092, 20.555], [10.125, 8.942, 14.641], [6.959, 5.84, 21.036], [1.709, 2.344, 21.032], [6.722, 0.782, 17.416], [3.342, 5.542, 18.347], [6.419, 7.375, 16.23], [1.71, 9.342, 21.03], [3.579, 3.536, 18.543], [0.271, 2.34, 22.559], [4.956, 6.322, 17.432], [1.091, 7.562, 16.98], [3.078, 9.345, 22.505], [3.076, 5.846, 22.506], [4.373, 0.59, 22.135], [1.61, 1.483, 16.994], [8.122, 2.467, 18.563], [9.261, 5.342, 15.593], [10.214, 0.569, 17.399], [7.84, 3.933, 15.974], [1.895, 2.383, 18.881], [6.8, 10.56, 15.575], [3.123, 7.592, 20.548], [4.133, 8.204, 17.479], [5.518, 5.84, 22.558], [1.574, 1.65, 14.96], [8.327, 5.843, 22.511], [8.271, 0.951, 14.344], [7.636, 2.885, 14.236], [0.593, 4.093, 20.746], [7.188, 9.35, 18.962], [0.594, 7.593, 20.745], [0.271, 9.342, 22.558], [9.624, 7.592, 22.138], [3.409, 0.673, 17.257], [9.814, 8.445, 18.51], [3.669, 6.813, 13.953], [2.567, 6.806, 12.23], [7.887, 7.724, 18.069], [4.372, 4.09, 22.136], [8.373, 0.592, 20.553], [1.041, 6.14, 18.924], [8.329, 2.344, 22.512], [8.374, 7.591, 20.553], [9.032, 9.88, 13.236], [2.494, 3.535, 16.751], [6.96, 2.342, 21.038], [6.662, 6.214, 18.643], [4.97, 9.996, 15.37], [6.173, 2.08, 15.362], [3.123, 0.592, 20.549], [5.845, 0.592, 20.745], [9.626, 0.591, 22.136], [0.594, 0.592, 20.741], [1.708, 5.844, 21.032], [8.456, 0.463, 18.441], [5.52, 2.341, 22.562], [6.961, 9.342, 21.035], [6.531, 2.821, 17.324], [5.847, 7.591, 20.744], [9.623, 4.091, 22.139], [8.328, 9.344, 22.51], [1.687, 5.473, 16.965], [3.12, 4.092, 20.551], [0.27, 5.842, 22.56], [10.329, 9.055, 16.468], [1.729, 9.176, 11.144], [9.409, 3.861, 13.864], [10.221, 0.891, 10.98], [1.708, 9.071, 18.972], [6.753, 7.22, 11.988], [1.514, 9.966, 16.264], [3.973, 4.12, 15.456], [7.906, 6.287, 14.257], [4.408, 0.616, 19.048], [3.438, 9.429, 16.297], [5.174, 2.409, 18.793], [6.57, 3.608, 12.776], [8.353, 9.546, 16.725], [4.419, 4.873, 13.678], [9.527, 3.915, 18.896]]}, "run_times": ["melt and quench of 2 cells with the learned potential PET-MAD, 64 runs (160 atoms): 2,686 to 5,239 s each on 4 vCPUs (AMD EPYC, Intel Xeon).", "r²SCAN relaxation, 127 runs (160 atoms): 99 to 911 s each on 16 vCPUs (AMD EPYC, Intel Xeon).", "HSE06 single point, 3 runs (160 atoms): 622 to 738 s each on 16 vCPUs (Intel Xeon)."]}